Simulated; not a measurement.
{"formula": "Ta2CN", "space_group": "P4/mmm", "property": "vacancy", "of": {"defect": "C vacancy", "charge": 0}, "method": {"name": "r²SCAN supercell, relaxed in a fixed cell", "program": "dft", "known_error": "In 25 pure metals the vacancy's energy was 0.3 eV from the measured one on average and up to 1.1 eV off; no alloy or metallic compound was checked, and of magnetic compounds only two oxides, whose O vacancies were 0.3 and 0.9 eV too high."}, "notes": ["The values leave out spin–orbit coupling."], "structure": {"cell": {"a": 3.129, "c": 4.434}, "sites": [["Ta", "1a", 0, 0, 0], ["Ta", "1d", 0.5, 0.5, 0.5], ["C", "1b", 0, 0, 0.5], ["N", "1c", 0.5, 0.5, 0]], "relaxed_in": "r²SCAN", "starting_structure": "an ordered model of a disordered alloy, made by putting other elements into a structure from the Materials Project or the Crystallography Open Database and relaxing it with the learned potential PET-OMat"}, "values": {"formation_energy_with_its_atom_put_in_its_element_eV": null, "element_as": null, "change_of_net_moment_muB": null}, "ground_state": {"method": "r²SCAN", "program": "dft", "energy_above_hull_meV_per_atom": 178, "magnetic_order": "none"}, "notes_on_the_results": {"notes": ["Its energy isn't settled. The crystal itself has a lower form, into which the defect lets it relax. With the atom put back, the supercell of 68 atoms relaxes to 8 meV per atom under the crystal, or 0.52 eV in all. There Ta has moved furthest, by 0.16 Å, and to within 0.1 Å the space group is P-1. In a metal, so small a gain may come from the sampling of k-points. In a supercell of 68 atoms that repeats every 9.4 Å, the calculation gave 0.22 eV for the vacancy, against graphite (space group P6_3/mmc). The vacancy is set against the supercell relaxed without it, which lies 0.52 eV under the undistorted crystal. A lone vacancy's energy in this crystal may be very different, so nothing here counts as a value. A learned potential (PET-OMat) finds the crystal itself ready to distort, as DFT does, so DFT started from the undistorted crystal. Other minima weren't looked for, and one may be lower.", "The remaining notes are on the crystal's structure and ground state.", "Another structure of this formula, one from the Materials Project in space group I4_1/amd, lies 20 meV per atom below the crystal."]}, "run_times": {"this_property": ["The learned potential PET-OMat, relaxations of a supercell with a vacancy (67 atoms, 1 defect position): 36 s on 16 vCPUs (AMD EPYC).", "r²SCAN relaxation in a fixed cell, 2 runs (3×3×3 k-mesh): 53 s (68 atoms, 7 steps) and 77 s (67 atoms, 10 steps) on 16 vCPUs (AMD EPYC).", "r²SCAN single point, 5 runs: from 18 s (4 atoms, 3,570 k-points) to 2.2 min (68 atoms, 210 k-points) on 16 vCPUs (AMD EPYC), summing to 6.1 min.", "r²SCAN single point (4 atoms, 459 k-points): 10 s on 4 vCPUs (AMD EPYC).", "Together these used 2.4 vCPU-hours.", "Its runs, timed or not, include those on the perfect crystal, but not any shared ones behind its element's energy."]}}